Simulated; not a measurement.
{"material": "amorphous SiO₂/largely crystalline HfO₂ with an oxide layer of 75% Dy and 25% Sn", "family": "dipole layers between amorphous silica and largely crystalline hafnia", "design": {"dopant": "Dy", "codopant": "Sn", "share": 25}, "added_cations_1e14_per_cm2": {"Dy": 5.44, "Sn": 1.81}, "method": "Learned potentials made this structure. NEP89 quenched the two films, and PET-MAD relaxed them, and then, with every mass set to 25 u, melted the middle of the stack at 5000 K, held it at 3200 K for 4.5 ps, cooled it to 1400 K in 9 ps and then to 100 K, and relaxed it. r²SCAN in our DFT code at 500 eV (PAW, Γ point, dipole correction) then relaxed it for up to 12 steps, towards 0.12 eV/Å. Atoms tagged 0 stayed where the potentials put them, and those tagged 2 moved as one body. The undoped stacks' and crystalline oxides' values were calculated beforehand in our DFT code, with the same PAW files. A threshold shift is the vacuum step of a blank, which is the same stack with a layer of HfO₂, less this stack's. The learned potential is poor for open 4f shells, so it melted Y in place of Dy, and only the DFT relaxation tells the two apart. There Dy is trivalent, with its 4f electrons held in the core, so their levels are left out of the gap.", "check_against_measurements": "This method missed its check: for six elements, differences between mean shifts were 0.32 V off, where 0.25 was allowed and predicting no change gives 0.44. That supports a large change's direction, and not its size. The other quantities are unchecked. Measured with Dy alone, in other stacks: about −0.25 V from a 1 nm cap, of which an unknown share reached the interface (Van Elshocht et al., Journal of Vacuum Science and Technology B 27, 209, 2009). No measured shift was compared for Sn.", "limits": "There is no silicon channel, gate metal or fixed charge, and the layer was put at the interface by hand. The potentials have no explicit long-range electrostatics. PET-MAD's energies favour large dipoles more than r²SCAN's do, so it probably exaggerates differences between layers. The slab's free faces can set its gap. The melt's height is fixed by an assumed volume for each oxide, which the added thickness mostly repeats.", "note": "This is one small glass. Its step scatters from glass to glass by 0.6 to 1.2 V, depending on the layer, so only the mean of many is a prediction. A state's shares are as our DFT code divides it among the atoms, and another division would give other shares.", "caution": "Some of these results are doubtful; see the notes after them.", "zero_of_the_shifts": "The blank only adds HfO₂ to HfO₂, which should shift nothing, yet its vacuum step lies 0.26 ± 0.05 V from that of the stack with no layer, for an unknown cause. So the zero of these shifts is unsure by about that much, and those from the blank were mostly more negative than the measured ones. This layer's mean shift is negative from the blank and positive from the stack with no layer, so the calculation doesn't show which way it moves a threshold.", "threshold_shift_of_all_cells_V": {"mean": -0.245, "standard_error": 0.073, "cells": 123, "mean_from_the_stack_with_no_layer": 0.01}, "r2SCAN": {"vacuum_step_hafnia_less_silica_eV": -1.571, "slab_gap_eV": 3.725, "highest_filled_state_shares": {"Si": 0.0, "O": 0.94, "Hf": 0.05, "Dy": 0.01, "Sn": 0.0}, "lowest_empty_state_shares": {"Si": 0.05, "O": 0.57, "Hf": 0.06, "Dy": 0.02, "Sn": 0.31}, "threshold_shift_V": -0.261, "largest_force_left_eV_per_angstrom": 0.108, "dopants": {"Dy": {"effective_coordination_number": 5.6, "oxygen_bond_angstrom": 2.268, "share_of_its_oxygens_on_Si": 0.39, "share_of_its_oxygens_on_Hf": 0.64}, "Sn": {"effective_coordination_number": 5.0, "oxygen_bond_angstrom": 2.032, "share_of_its_oxygens_on_Si": 0.7, "share_of_its_oxygens_on_Hf": 0.4}}, "Si_O_Si_bridges": 39, "oxygens_on_one_Si": 18, "O_O_bonds": 0}, "structure_from_the_learned_potentials": {"cell_angstrom": [10.5, 10.5, 30.0], "elements": "Si O O O O Si O Si O O O O O O O O Si O O O O Si Si O Si Si Si Si O O O O O O O O O Si O O O Si Si O O O Si O Si Si Si Si O O Si O O O O O O O Si Si O O Si Si O Si O O Hf O O O Hf O O Hf O Hf Hf Hf O O O Hf Hf Hf O O O O O O O O O O O Hf O Hf Hf O O O Hf Hf O Hf O Hf O O O O O Hf Hf O O O O O Hf O O O O Hf Hf O Hf O O O O O O O Hf Hf Dy Dy O Dy O Dy O Dy O Dy O Sn O O O O O Sn O O O", "tags": "111110011001101000000000011101110111111111001001100110110110101100000001212111111121211212121212122122221121111111212222212221112212211122221222111111111111111111111", "positions_angstrom": [[1.538, 9.461, 11.629], [6.624, 4.452, 12.047], [6.932, 8.496, 15.06], [1.893, 7.86, 11.54], [4.107, 0.227, 10.599], [8.188, 0.898, 7.115], [1.486, 5.811, 5.466], [4.138, 0.066, 12.214], [8.973, 4.745, 13.792], [5.612, 6.841, 7.463], [10.018, 4.666, 8.726], [8.159, 3.211, 10.232], [8.875, 5.497, 11.229], [2.063, 1.444, 8.086], [8.796, 9.186, 10.615], [3.98, 1.221, 6.138], [5.26, 0.381, 6.708], [0.76, 6.857, 7.782], [5.217, 0.581, 8.309], [10.128, 4.132, 6.219], [8.543, 2.496, 7.442], [6.962, 6.324, 8.261], [1.515, 7.2, 6.376], [6.756, 0.891, 6.303], [4.861, 9.972, 9.417], [1.864, 6.242, 11.532], [9.467, 2.384, 10.785], [8.24, 8.3, 14.069], [9.312, 0.175, 6.141], [1.534, 1.555, 18.479], [0.63, 5.834, 12.588], [3.214, 5.601, 12.157], [3.102, 7.544, 6.589], [0.119, 9.606, 12.365], [5.079, 9.273, 12.516], [2.6, 10.155, 12.602], [6.253, 9.388, 10.005], [8.34, 1.64, 16.168], [1.502, 10.233, 10.22], [10.422, 1.756, 9.61], [6.689, 5.467, 9.624], [3.9, 5.366, 13.631], [1.259, 4.335, 6.18], [4.125, 8.691, 8.724], [1.569, 5.677, 10.069], [7.865, 5.227, 7.396], [2.407, 1.551, 6.456], [5.105, 6.526, 13.757], [9.804, 4.846, 12.388], [0.943, 5.465, 8.603], [9.067, 4.085, 7.475], [7.726, 9.161, 9.414], [4.56, 1.324, 13.058], [0.387, 9.993, 8.005], [9.116, 10.051, 11.944], [6.835, 1.285, 15.641], [1.448, 0.438, 5.76], [8.963, 1.131, 11.665], [4.879, 4.13, 14.031], [7.754, 7.709, 8.694], [10.284, 3.401, 11.786], [8.077, 10.421, 8.46], [7.548, 4.663, 10.745], [2.778, 1.314, 17.481], [0.643, 8.482, 5.823], [5.111, 9.277, 6.384], [0.287, 9.986, 6.382], [4.492, 8.036, 7.267], [2.027, 2.975, 5.722], [0.948, 0.635, 9.007], [1.867, 4.512, 7.683], [9.346, 2.531, 15.269], [8.388, 9.735, 22.995], [8.364, 2.771, 20.879], [4.507, 9.728, 24.481], [5.759, 2.565, 20.34], [4.377, 1.077, 20.374], [4.541, 6.605, 16.931], [2.36, 10.301, 16.99], [2.082, 4.641, 19.978], [0.724, 9.579, 20.089], [4.924, 8.474, 20.367], [0.553, 0.973, 24.092], [3.412, 8.533, 16.84], [7.273, 0.986, 22.712], [3.355, 5.961, 20.908], [0.584, 6.256, 19.946], [5.804, 0.981, 24.106], [6.336, 6.164, 17.699], [3.145, 6.219, 23.001], [9.504, 0.911, 19.286], [1.698, 9.721, 24.52], [9.24, 5.073, 18.081], [4.507, 6.222, 24.483], [5.695, 6.637, 19.816], [1.699, 6.218, 24.52], [5.364, 3.642, 16.695], [6.952, 6.234, 24.534], [1.702, 2.72, 24.519], [6.865, 0.876, 18.489], [4.557, 4.478, 22.518], [0.555, 7.971, 24.097], [4.553, 0.976, 22.52], [0.554, 4.471, 24.095], [6.166, 2.771, 18.228], [6.85, 4.536, 19.085], [4.51, 2.73, 24.475], [1.783, 5.005, 18.058], [9.043, 4.375, 16.021], [0.298, 6.411, 17.854], [7.292, 5.41, 15.77], [7.803, 0.847, 20.245], [0.115, 5.585, 15.948], [9.12, 4.537, 20.09], [9.8, 0.985, 22.508], [2.942, 2.575, 20.876], [9.804, 7.98, 22.513], [4.557, 7.97, 22.523], [9.757, 9.734, 24.466], [5.804, 4.481, 24.108], [8.39, 6.234, 23.001], [4.448, 8.862, 18.523], [7.275, 7.982, 22.715], [6.953, 2.732, 24.528], [6.95, 9.732, 24.525], [8.516, 9.555, 20.919], [5.199, 4.805, 20.479], [8.056, 2.862, 17.292], [2.026, 0.971, 22.704], [9.758, 6.229, 24.474], [4.206, 1.395, 18.341], [8.388, 2.735, 22.997], [3.143, 9.722, 23.002], [3.393, 9.808, 20.9], [9.973, 8.114, 20.416], [1.535, 7.731, 16.89], [9.802, 4.483, 22.512], [2.031, 7.97, 22.711], [7.275, 4.488, 22.717], [2.027, 4.47, 22.706], [0.4, 3.565, 20.211], [9.761, 2.731, 24.468], [5.806, 7.978, 24.11], [3.143, 2.722, 22.997], [4.912, 2.079, 14.957], [6.79, 9.732, 16.969], [3.012, 2.33, 16.237], [3.405, 4.61, 16.693], [2.71, 5.423, 14.716], [0.748, 1.345, 20.547], [8.579, 6.269, 20.891], [1.096, 7.141, 14.705], [4.828, 9.756, 15.872], [0.178, 10.102, 17.877], [9.785, 8.092, 18.412], [6.897, 5.432, 13.738], [5.952, 10.151, 20.558], [8.923, 0.202, 16.635], [9.65, 8.07, 14.782], [7.171, 7.813, 17.797], [8.201, 9.684, 13.197], [5.039, 8.5, 14.267], [4.04, 4.272, 19.024], [3.125, 8.133, 14.799], [7.739, 7.103, 13.11]]}, "structure_after_r2SCAN": {"cell_angstrom": [10.5, 10.5, 30.0], "elements": "Si O O O O Si O Si O O O O O O O O Si O O O O Si Si O Si Si Si Si O O O O O O O O O Si O O O Si Si O O O Si O Si Si Si Si O O Si O O O O O O O Si Si O O Si Si O Si O O Hf O O O Hf O O Hf O Hf Hf Hf O O O Hf Hf Hf O O O O O O O O O O O Hf O Hf Hf O O O Hf Hf O Hf O Hf O O O O O Hf Hf O O O O O Hf O O O O Hf Hf O Hf O O O O O O O Hf Hf Dy Dy O Dy O Dy O Dy O Dy O Sn O O O O O Sn O O O", "tags": "111110011001101000000000011101110111111111001001100110110110101100000001212111111121211212121212122122221121111111212222212221112212211122221222111111111111111111111", "positions_angstrom": [[1.468, 9.472, 11.652], [6.533, 4.43, 12.039], [6.75, 8.54, 15.044], [1.787, 7.863, 11.575], [4.102, 0.222, 10.601], [8.188, 0.898, 7.115], [1.486, 5.811, 5.466], [4.087, 0.074, 12.218], [8.848, 4.747, 13.822], [5.612, 6.841, 7.463], [10.018, 4.666, 8.726], [8.116, 3.206, 10.222], [8.789, 5.485, 11.253], [2.063, 1.444, 8.086], [8.796, 9.162, 10.614], [3.98, 1.221, 6.138], [5.26, 0.381, 6.708], [0.76, 6.857, 7.782], [5.217, 0.581, 8.309], [10.128, 4.132, 6.219], [8.543, 2.496, 7.442], [6.962, 6.324, 8.261], [1.515, 7.2, 6.376], [6.756, 0.891, 6.303], [4.861, 9.972, 9.417], [1.757, 6.249, 11.562], [9.419, 2.37, 10.783], [8.05, 8.294, 14.051], [9.312, 0.175, 6.141], [1.316, 1.482, 18.573], [0.515, 5.824, 12.605], [3.093, 5.614, 12.218], [3.102, 7.544, 6.589], [0.061, 9.644, 12.402], [4.998, 9.27, 12.56], [2.55, 10.166, 12.599], [6.253, 9.393, 10.01], [8.107, 1.643, 16.225], [1.475, 10.223, 10.227], [10.416, 1.757, 9.623], [6.656, 5.462, 9.612], [3.749, 5.355, 13.697], [1.259, 4.335, 6.18], [4.125, 8.691, 8.724], [1.533, 5.682, 10.084], [7.865, 5.227, 7.396], [2.407, 1.551, 6.456], [4.949, 6.513, 13.852], [9.694, 4.824, 12.421], [0.943, 5.465, 8.603], [9.067, 4.085, 7.475], [7.725, 9.159, 9.414], [4.479, 1.341, 13.061], [0.387, 9.993, 8.005], [9.056, 10.042, 11.947], [6.601, 1.291, 15.692], [1.448, 0.438, 5.76], [8.887, 1.112, 11.635], [4.738, 4.108, 14.023], [7.754, 7.709, 8.694], [10.198, 3.385, 11.822], [8.077, 10.421, 8.46], [7.477, 4.644, 10.748], [2.535, 1.264, 17.529], [0.643, 8.482, 5.823], [5.111, 9.277, 6.384], [0.287, 9.986, 6.382], [4.492, 8.036, 7.267], [2.027, 2.975, 5.722], [0.948, 0.635, 9.007], [1.867, 4.512, 7.683], [9.126, 2.525, 15.336], [8.089, 9.723, 23.065], [8.094, 2.759, 20.944], [4.208, 9.716, 24.552], [5.488, 2.53, 20.402], [4.093, 1.06, 20.434], [4.275, 6.556, 16.996], [2.101, 10.264, 17.015], [1.816, 4.588, 20.073], [0.424, 9.539, 20.172], [4.616, 8.452, 20.433], [0.254, 0.962, 24.162], [3.166, 8.496, 16.874], [6.974, 0.974, 22.782], [3.073, 5.937, 20.98], [0.266, 6.204, 20.035], [5.506, 0.969, 24.176], [6.062, 6.129, 17.764], [2.846, 6.207, 23.071], [9.24, 0.877, 19.353], [1.4, 9.709, 24.59], [8.985, 5.067, 18.13], [4.209, 6.211, 24.553], [5.399, 6.616, 19.859], [1.401, 6.206, 24.59], [5.097, 3.636, 16.763], [6.654, 6.223, 24.604], [1.404, 2.708, 24.589], [6.609, 0.855, 18.543], [4.259, 4.466, 22.588], [0.257, 7.96, 24.167], [4.255, 0.964, 22.59], [0.256, 4.459, 24.166], [5.908, 2.751, 18.286], [6.587, 4.513, 19.157], [4.212, 2.718, 24.545], [1.531, 4.978, 18.164], [8.832, 4.366, 16.084], [0.063, 6.382, 17.927], [7.084, 5.367, 15.784], [7.532, 0.833, 20.302], [-0.066, 5.546, 16.022], [8.864, 4.523, 20.157], [9.502, 0.974, 22.578], [2.655, 2.566, 20.947], [9.506, 7.968, 22.583], [4.259, 7.959, 22.593], [9.459, 9.723, 24.536], [5.505, 4.469, 24.178], [8.092, 6.222, 23.071], [4.106, 8.807, 18.605], [6.977, 7.971, 22.785], [6.654, 2.72, 24.598], [6.651, 9.72, 24.595], [8.222, 9.533, 20.984], [4.936, 4.78, 20.552], [7.803, 2.857, 17.349], [1.728, 0.959, 22.774], [9.46, 6.217, 24.544], [3.958, 1.344, 18.393], [8.09, 2.723, 23.067], [2.845, 9.71, 23.073], [3.093, 9.806, 20.971], [9.66, 8.082, 20.48], [1.3, 7.687, 16.931], [9.503, 4.471, 22.582], [1.732, 7.958, 22.781], [6.976, 4.476, 22.787], [1.728, 4.459, 22.776], [0.127, 3.52, 20.271], [9.462, 2.719, 24.538], [5.507, 7.966, 24.18], [2.844, 2.711, 23.068], [4.694, 2.089, 14.988], [6.587, 9.728, 16.989], [2.769, 2.295, 16.296], [3.118, 4.57, 16.766], [2.543, 5.37, 14.765], [0.474, 1.308, 20.624], [8.274, 6.245, 20.958], [0.886, 7.078, 14.743], [4.612, 9.705, 15.935], [-0.069, 10.065, 17.956], [9.528, 8.066, 18.468], [6.743, 5.41, 13.74], [5.651, 10.124, 20.6], [8.685, 0.201, 16.7], [9.446, 8.02, 14.778], [6.882, 7.782, 17.809], [8.095, 9.663, 13.162], [4.834, 8.494, 14.303], [3.791, 4.231, 19.103], [2.913, 8.101, 14.816], [7.534, 7.091, 13.106]]}, "notes_on_the_results": {"known_limit": "Where our DFT code holds a lanthanide's 4f shell in the core, it uses pslibrary's PAW files with an added f projector. That projector was set by agreement with VASP, so a repeat in VASP isn't wholly independent. "}, "run_times": ["melt and quench of 2 cells with the learned potential PET-MAD, 64 runs (165 atoms): 2,145 to 5,283 s each on 4 vCPUs (AMD EPYC, Intel Xeon).", "r²SCAN relaxation in our DFT code, 126 runs (165 atoms): 118 to 1,327 s each on 16 vCPUs (AMD EPYC, Intel Xeon).", "HSE06 single point in our DFT code, 4 runs (165 atoms): 868 to 1,175 s each on 16 vCPUs (AMD EPYC, Intel Xeon)."]}